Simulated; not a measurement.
{"series": "Nb through openings in monolayer 1T-HfSe₂", "what_changes": "the opening", "about": "These values are gathered from the members' own records, and the series may have further members that aren't given here. A pair of members is compared in the methods that have both. The methods disagree on it if two put it in opposite orders, each by more than any stated margin, and it's otherwise too close to tell if one is within that margin. Signs are counted likewise. A percentage is null where the mean size is within the margin. Agreement between methods doesn't show that they're right.", "quantities": [{"quantity": "the barrier for one neutral atom to pass through, from where it lands on the upper face (0 where it falls into the opening; a low one can hide a deep trap, as it leaves out the energy to get away), in eV", "methods_and_checks": ["Plane-wave PAW DFT in our DFT code, on a neutral, free-standing sheet. r²SCAN+rVV10 (in TaS₂ and NbS₂, rev-vdW-DF2) relaxed the minima and paths, which the learned potential PET-MAD-S 1.6 proposed, and the other functionals are single points at its structures. The barriers are unchecked, as we found no measured one for a metal's passage through a known opening. Against related measurements, mostly on supported sheets or bulk crystals, r²SCAN+rVV10 missed two of our marks. Taking a top under the free atom's energy plus 0.3 eV as passable, it gave 4 of 5 reported outcomes (3 of them inferred with DFT's help), but not the only one that was blocked, Au at bilayer silica. For K on graphene it gave a binding 46% (0.46 eV) stronger, and a height just over 7% lower, than those on graphite, against marks of 25% and 7%. It met our marks on 6 bond lengths in graphene's holes (1.2% off on average; 4 are EXAFS fits of N-doped carbon powders) and on adatoms' sites and magnetism (5 of 6 right, but not Co's site). The search can miss a lower path or minimum. A second one, with other random starts and twice the effort, moved 5 of 58 random cases' barriers by over 0.1 eV: one down by 0.4 eV (53%), and four up by 8 to 14%. Another learned potential led DFT to a barrier over 0.1 eV lower in 2 of 27 (by 4 to 5%), and to such a deeper minimum in 1 of 28 (by 7% of its binding). Cells about twice as large moved 10 barriers by 0.05 eV on average (1.5% of their mean, but 45% of the smallest), and their binding energies by up to 7%, though the cases that depend most on the k-mesh weren't among them. In 4 cases VASP, on the same structures, differed by up to 0.02 eV in the barrier (at most 8%) and up to 0.13 eV in the binding energy (29% of that one)."], "members": [{"member": "no defect", "note": "The finer k-mesh moved r²SCAN+rVV10's binding energy from 4.63 to 4.06 eV, so it probably depends on the cell's size too. The finer k-mesh moved r²SCAN+rVV10's barrier from 1.81 to 2.21 eV, so it probably depends on the cell's size too.", "r²SCAN+rVV10": 2.21, "HSE06+rVV10": 2.31, "rev-vdW-DF2": 1.66, "RPBE": 1.75}, {"member": "one Se vacancy in the upper face", "note": "The finer k-mesh moved r²SCAN+rVV10's barrier from 1.64 to 2.06 eV, so it probably depends on the cell's size too.", "r²SCAN+rVV10": 2.06, "HSE06+rVV10": 2.16, "rev-vdW-DF2": 1.51, "RPBE": 1.7}, {"member": "two Se vacancies, one in each face and as close as they can be", "r²SCAN+rVV10": 1.36, "HSE06+rVV10": 1.44, "rev-vdW-DF2": 1.25, "RPBE": 1.43}], "agreement": {"margin": 0.1, "all methods": {"on_each_member's_sign": {"agree": 3, "disagree": 0}, "on_each_pair's_order": {"agree": 2, "disagree": 0, "too_close_to_tell": 1}}, "HSE06+rVV10 against r²SCAN+rVV10": {"on_each_member's_sign": {"agree": 3, "disagree": 0}, "on_each_pair's_order": {"agree": 3, "disagree": 0}, "mean_difference": 0.0933, "mean_absolute_difference_as_percent_of_the_mean_size": 5.0, "mean_absolute_difference_in_changes_between_members_as_percent_of_their_mean_size": 2.4}, "rev-vdW-DF2 against r²SCAN+rVV10": {"on_each_member's_sign": {"agree": 3, "disagree": 0}, "on_each_pair's_order": {"agree": 3, "disagree": 0}, "mean_difference": -0.403, "mean_absolute_difference_as_percent_of_the_mean_size": 21.5, "mean_absolute_difference_in_changes_between_members_as_percent_of_their_mean_size": 51.8}, "RPBE against r²SCAN+rVV10": {"on_each_member's_sign": {"agree": 3, "disagree": 0}, "on_each_pair's_order": {"agree": 2, "disagree": 0, "too_close_to_tell": 1}, "mean_difference": -0.25, "mean_absolute_difference_as_percent_of_the_mean_size": 15.8, "mean_absolute_difference_in_changes_between_members_as_percent_of_their_mean_size": 62.4}}}, {"quantity": "the atom's binding energy in the deepest minimum that was found at the opening with the sheet's atoms in their places, from the free atom (positive where it binds), in eV", "methods_and_checks": ["Plane-wave PAW DFT in our DFT code, on a neutral, free-standing sheet. r²SCAN+rVV10 (in TaS₂ and NbS₂, rev-vdW-DF2) relaxed the minima and paths, which the learned potential PET-MAD-S 1.6 proposed, and the other functionals are single points at its structures. The barriers are unchecked, as we found no measured one for a metal's passage through a known opening. Against related measurements, mostly on supported sheets or bulk crystals, r²SCAN+rVV10 missed two of our marks. Taking a top under the free atom's energy plus 0.3 eV as passable, it gave 4 of 5 reported outcomes (3 of them inferred with DFT's help), but not the only one that was blocked, Au at bilayer silica. For K on graphene it gave a binding 46% (0.46 eV) stronger, and a height just over 7% lower, than those on graphite, against marks of 25% and 7%. It met our marks on 6 bond lengths in graphene's holes (1.2% off on average; 4 are EXAFS fits of N-doped carbon powders) and on adatoms' sites and magnetism (5 of 6 right, but not Co's site). The search can miss a lower path or minimum. A second one, with other random starts and twice the effort, moved 5 of 58 random cases' barriers by over 0.1 eV: one down by 0.4 eV (53%), and four up by 8 to 14%. Another learned potential led DFT to a barrier over 0.1 eV lower in 2 of 27 (by 4 to 5%), and to such a deeper minimum in 1 of 28 (by 7% of its binding). Cells about twice as large moved 10 barriers by 0.05 eV on average (1.5% of their mean, but 45% of the smallest), and their binding energies by up to 7%, though the cases that depend most on the k-mesh weren't among them. In 4 cases VASP, on the same structures, differed by up to 0.02 eV in the barrier (at most 8%) and up to 0.13 eV in the binding energy (29% of that one)."], "members": [{"member": "no defect", "note": "The finer k-mesh moved r²SCAN+rVV10's binding energy from 4.63 to 4.06 eV, so it probably depends on the cell's size too. The finer k-mesh moved r²SCAN+rVV10's barrier from 1.81 to 2.21 eV, so it probably depends on the cell's size too.", "r²SCAN+rVV10": 4.06, "HSE06+rVV10": 4.14, "rev-vdW-DF2": 4.94, "RPBE": 4.03}, {"member": "one Se vacancy in the upper face", "note": "The finer k-mesh moved r²SCAN+rVV10's barrier from 1.64 to 2.06 eV, so it probably depends on the cell's size too.", "r²SCAN+rVV10": 4.65, "HSE06+rVV10": 4.86, "rev-vdW-DF2": 5.25, "RPBE": 4.37}, {"member": "two Se vacancies, one in each face and as close as they can be", "r²SCAN+rVV10": 5.01, "HSE06+rVV10": 5.19, "rev-vdW-DF2": 5.43, "RPBE": 4.61}], "agreement": {"margin": 0.1, "all methods": {"on_each_member's_sign": {"agree": 3, "disagree": 0}, "on_each_pair's_order": {"agree": 3, "disagree": 0}}, "HSE06+rVV10 against r²SCAN+rVV10": {"on_each_member's_sign": {"agree": 3, "disagree": 0}, "on_each_pair's_order": {"agree": 3, "disagree": 0}, "mean_difference": 0.157, "mean_absolute_difference_as_percent_of_the_mean_size": 3.4, "mean_absolute_difference_in_changes_between_members_as_percent_of_their_mean_size": 13.7}, "rev-vdW-DF2 against r²SCAN+rVV10": {"on_each_member's_sign": {"agree": 3, "disagree": 0}, "on_each_pair's_order": {"agree": 3, "disagree": 0}, "mean_difference": 0.633, "mean_absolute_difference_as_percent_of_the_mean_size": 13.8, "mean_absolute_difference_in_changes_between_members_as_percent_of_their_mean_size": 48.4}, "RPBE against r²SCAN+rVV10": {"on_each_member's_sign": {"agree": 3, "disagree": 0}, "on_each_pair's_order": {"agree": 3, "disagree": 0}, "mean_difference": -0.237, "mean_absolute_difference_as_percent_of_the_mean_size": 5.2, "mean_absolute_difference_in_changes_between_members_as_percent_of_their_mean_size": 38.9}}}]}